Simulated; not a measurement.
{"formula": "K2MnSe2", "space_group": "Ibam", "property": "infrared spectrum", "method": {"name": "r²SCAN+rVV10, from the harmonic vibrations at Γ and the Born charges, with those charges from Berry phases, and with the electronic permittivity in HSE06", "program": "dft", "known_error": "In our tests of r²SCAN on 200 measured infrared and Raman lines of 41 crystals, half of the frequencies were within 1.6% and nine in ten within 7%, soft ones worst, but no intensity was compared with a measurement; none of those tests was on a magnet."}, "notes": ["By symmetry, the optical modes are 4Ag + 5B1g + 3B2g + 3B3g, seen in Raman spectra alone; 2B1u + 4B2u + 4B3u, seen in infrared spectra alone; and 2Au, seen in neither.", "Only a few kinds of bond are examined in naming a mode's motion, so it may also stretch others.", "The lines are at their harmonic, transverse frequencies. Stability away from Γ wasn't calculated. Intensities are areas, averaged over directions and for a mole of the formula as it's written. A relative one has the largest as 100, and is null where symmetry forbids the line. Brackets give the direction of the field that is absorbed. Only the main shares of the kinetic energy are given.", "The remaining notes are on the crystal's structure and ground state.", "Without a U, the gap in r²SCAN+rVV10 of a compound with moments on an open d shell can be several times too narrow.", "r²SCAN+rVV10 can choose the wrong magnetic order, or give one to a crystal that really has none."], "caution": "Some of these results are doubtful; see the notes after them.", "structure": {"cell": {"a": 7.065, "b": 13.13, "c": 6.327}, "sites": [["K", "8j", 0.1634, 0.3543, 0], ["Mn", "4a", 0, 0, 0.25], ["Se", "8j", 0.1981, 0.1061, 0]], "relaxed_in": "r²SCAN+rVV10", "starting_structure": "a measured one from the Crystallography Open Database"}, "values": {"infrared_active_lines": 10, "strongest_line_cm-1": 203, "its_intensity_km_per_mol": 179, "total_intensity_km_per_mol": 578, "highest_polar_longitudinal_frequency_cm-1": 244, "lines": [{"frequency_cm-1": 61, "symmetry": "B1g", "relative_intensity": null, "raman_active": true, "kinetic_energy": "Se 95%"}, {"frequency_cm-1": 80, "symmetry": "B3u (∥ a)", "relative_intensity": 0, "raman_active": false, "kinetic_energy": "K 48%, Se 41%"}, {"frequency_cm-1": 82, "symmetry": "Ag", "relative_intensity": null, "raman_active": true, "kinetic_energy": "Se 81%, K 19%"}, {"frequency_cm-1": 88, "symmetry": "B3g", "relative_intensity": null, "raman_active": true, "kinetic_energy": "K 51%, Se 43%"}, {"frequency_cm-1": 91, "symmetry": "B2u (∥ b)", "relative_intensity": 0, "raman_active": false, "kinetic_energy": "Se 90%"}, {"frequency_cm-1": 93, "symmetry": "B2g", "relative_intensity": null, "raman_active": true, "kinetic_energy": "Se 65%, Mn 32%"}, {"frequency_cm-1": 97, "symmetry": "B1g", "relative_intensity": null, "raman_active": true, "kinetic_energy": "K 70%, Se 20%"}, {"frequency_cm-1": 102, "symmetry": "B3u (∥ a)", "relative_intensity": 35, "raman_active": false, "kinetic_energy": "K 58%, Se 42%"}, {"frequency_cm-1": 103, "symmetry": "B2u (∥ b)", "relative_intensity": 11, "raman_active": false, "kinetic_energy": "K 90%"}, {"frequency_cm-1": 106, "symmetry": "B3g", "relative_intensity": null, "raman_active": true, "kinetic_energy": "K 44%, Mn 29%, Se 26%"}, {"frequency_cm-1": 110, "symmetry": "B1u (∥ c)", "relative_intensity": 38, "raman_active": false, "kinetic_energy": "K 73%, Se 18%"}, {"frequency_cm-1": 111, "symmetry": "Ag", "relative_intensity": null, "raman_active": true, "kinetic_energy": "K 92%"}, {"frequency_cm-1": 112, "symmetry": "Au", "relative_intensity": null, "raman_active": false, "kinetic_energy": "K 88%"}, {"frequency_cm-1": 113, "symmetry": "B1g", "relative_intensity": null, "raman_active": true, "kinetic_energy": "K 81%"}, {"frequency_cm-1": 122, "symmetry": "B2g", "relative_intensity": null, "raman_active": true, "kinetic_energy": "K 90%"}, {"frequency_cm-1": 137, "symmetry": "B1g", "relative_intensity": null, "raman_active": true, "kinetic_energy": "Se 44%, K 43%"}, {"frequency_cm-1": 137, "symmetry": "Ag", "relative_intensity": null, "raman_active": true, "kinetic_energy": "K 87%"}, {"frequency_cm-1": 137, "symmetry": "B3u (∥ a)", "relative_intensity": 30, "raman_active": false, "kinetic_energy": "K 64%, Se 32%"}, {"frequency_cm-1": 141, "symmetry": "B2u (∥ b)", "relative_intensity": 42, "raman_active": false, "kinetic_energy": "K 82%, Se 16%"}, {"frequency_cm-1": 158, "symmetry": "Au", "relative_intensity": null, "raman_active": false, "kinetic_energy": "Se 88%"}, {"frequency_cm-1": 181, "symmetry": "Ag", "relative_intensity": null, "raman_active": true, "kinetic_energy": "Se 98%"}, {"frequency_cm-1": 189, "symmetry": "B2g", "relative_intensity": null, "raman_active": true, "kinetic_energy": "Mn 59%, Se 35%", "motion": "stretches Mn–Se"}, {"frequency_cm-1": 194, "symmetry": "B3g", "relative_intensity": null, "raman_active": true, "kinetic_energy": "Mn 64%, Se 31%", "motion": "stretches Mn–Se"}, {"frequency_cm-1": 203, "symmetry": "B1u (∥ c)", "relative_intensity": 100, "raman_active": false, "kinetic_energy": "Mn 72%, Se 28%", "motion": "stretches Mn–Se"}, {"frequency_cm-1": 227, "symmetry": "B2u (∥ b)", "relative_intensity": 37, "raman_active": false, "kinetic_energy": "Mn 64%, Se 35%", "motion": "stretches Mn–Se"}, {"frequency_cm-1": 228, "symmetry": "B3u (∥ a)", "relative_intensity": 31, "raman_active": false, "kinetic_energy": "Mn 67%, Se 30%", "motion": "stretches Mn–Se"}, {"frequency_cm-1": 237, "symmetry": "B1g", "relative_intensity": null, "raman_active": true, "kinetic_energy": "Mn 67%, Se 32%", "motion": "stretches Mn–Se"}]}, "ground_state": {"method": "r²SCAN+rVV10", "program": "dft", "energy_above_hull_meV_per_atom": 0, "magnetic_order": "antiferromagnetic"}, "notes_on_the_results": {"notes": ["Those differ slightly, which adds to the error of any difference between the runs, and can by itself fail a check.", "The field's k-mesh was a little too coarse. So HSE06's response is corrected by half of the change that PBEsol+U shows from that mesh to a converged one, since HSE06's electronic permittivity changed by about that share in our tests. Uncorrected, the mean electronic permittivity is 3.78. In our tests HSE06's electronic permittivity was 5% below the measured one in MnO, and 7 to 25% below PBEsol+U's in four oxides.", "The Born charges, as means over directions and each element's atoms, are 1.13 for K, 1.42 for Mn and −1.83 for Se. A line's dipole needn't follow from the mean Born charges, since their principal values run from 1.04 to 2.10 for Mn and from −2.23 to −1.15 for Se."]}, "run_times": {"this_property": ["r²SCAN+rVV10 finite-difference Γ-point phonons with their ground state (10 atoms, 48 k-points, spin-polarised): 2.0 min on 16 vCPUs (AMD EPYC).", "r²SCAN+rVV10 single point with Berry-phase polarisation, 11 runs (10 atoms, 5×5×5 k-mesh, spin-polarised): 12 to 35 s each on 16 vCPUs (AMD EPYC), summing to 4.5 min.", "HSE06 single point (10 atoms, 16 k-points, spin-polarised): 28 s on 16 vCPUs (AMD EPYC).", "HSE06 DFPT permittivity and Born charges with their ground state (10 atoms, 16 k-points, spin-polarised): 23 min on 32 vCPUs (AMD EPYC).", "PBEsol+U single point, 2 runs (10 atoms, spin-polarised): 16 s (32 k-points) and 36 s (128 k-points) on 4 vCPUs (AMD EPYC).", "PBEsol+U single point with band energies (10 atoms, 128 k-points, bands at 60 k-points, spin-polarised): 20 s on 16 vCPUs (AMD EPYC).", "PBEsol+U single point with band energies (10 atoms, 128 k-points, bands at 11 k-points, spin-polarised): 31 s on 4 vCPUs (AMD EPYC).", "PBEsol+U DFPT permittivity and Born charges with their ground state (10 atoms, 16 k-points, spin-polarised): 3.0 min on 4 vCPUs (AMD EPYC).", "PBEsol+U DFPT permittivity and Born charges with their ground state (10 atoms, 48 k-points, further k-points of its own for the field's response, spin-polarised): 39 s on 16 vCPUs (AMD EPYC).", "Together these used 15 vCPU-hours."]}}